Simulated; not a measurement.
{"formula": "CdS", "space_group": "R3m", "property": "electric field gradients and quadrupole couplings", "method": {"name": "r²SCAN+rVV10", "program": "dft", "known_error": "In our tests on 74 crystals, 83 quadrupole couplings of various elements lay typically 10% from the measured ones, and within 25% four times in five, though small ones can be far off."}, "notes": ["The gradients are for atoms at rest. Vzz is the tensor's principal value of largest size. A coupling is the size of eQVzz/h, for the isotope's tabulated quadrupole moment Q (Stone, IAEA, INDC(NDS)-0833, 2021). A site's number counts its element's sites in the structure's order.", "The remaining notes are on the crystal's structure and ground state.", "The gap in r²SCAN+rVV10 is typically 20 to 30% too narrow, by our tests."], "values": {"sites": {"Cd1": {"Vzz_1e21_V_per_m2": 0.162, "asymmetry": 0.0}, "Cd2": {"Vzz_1e21_V_per_m2": 0.27, "asymmetry": 0.0}, "Cd3": {"Vzz_1e21_V_per_m2": 0.24, "asymmetry": 0.0}, "Cd4": {"Vzz_1e21_V_per_m2": -0.113, "asymmetry": 0.0}, "Cd5": {"Vzz_1e21_V_per_m2": 0.124, "asymmetry": 0.0}, "Cd6": {"Vzz_1e21_V_per_m2": -0.108, "asymmetry": 0.0}, "S1": {"Vzz_1e21_V_per_m2": 0.013, "asymmetry": 0.0, "Vzz_axis": "along c (towards a neighbouring Cd)", "isotope": "33S", "quadrupole_coupling_size_MHz": 0.022, "highest_NQR_line_MHz": 0.011}, "S2": {"Vzz_1e21_V_per_m2": 0.009, "asymmetry": 0.0, "Vzz_axis": "along c (towards a neighbouring Cd)", "isotope": "33S", "quadrupole_coupling_size_MHz": 0.015, "highest_NQR_line_MHz": 0.008}, "S3": {"Vzz_1e21_V_per_m2": -0.077, "asymmetry": 0.0, "Vzz_axis": "along c (towards a neighbouring Cd)", "isotope": "33S", "quadrupole_coupling_size_MHz": 0.129, "highest_NQR_line_MHz": 0.064}, "S4": {"Vzz_1e21_V_per_m2": 0.078, "asymmetry": 0.0, "Vzz_axis": "along c (towards a neighbouring Cd)", "isotope": "33S", "quadrupole_coupling_size_MHz": 0.13, "highest_NQR_line_MHz": 0.065}, "S5": {"Vzz_1e21_V_per_m2": -0.075, "asymmetry": 0.0, "Vzz_axis": "along c (towards a neighbouring Cd)", "isotope": "33S", "quadrupole_coupling_size_MHz": 0.126, "highest_NQR_line_MHz": 0.063}, "S6": {"Vzz_1e21_V_per_m2": 0.076, "asymmetry": 0.0, "Vzz_axis": "along c (towards a neighbouring Cd)", "isotope": "33S", "quadrupole_coupling_size_MHz": 0.128, "highest_NQR_line_MHz": 0.064}}}, "structure": {"cell": {"a": 4.139, "c": 60.745}, "sites": [["Cd", "3a", 0, 0, 0], ["Cd", "3a", 0, 0, 0.1111], ["Cd", "3a", 0, 0, 0.2222], ["Cd", "3a", 0, 0, 0.3889], ["Cd", "3a", 0, 0, 0.6111], ["Cd", "3a", 0, 0, 0.8334], ["S", "3a", 0, 0, 0.0417], ["S", "3a", 0, 0, 0.1528], ["S", "3a", 0, 0, 0.2639], ["S", "3a", 0, 0, 0.4307], ["S", "3a", 0, 0, 0.6528], ["S", "3a", 0, 0, 0.8751]], "relaxed_in": "r²SCAN+rVV10", "starting_structure": "a calculated one from the Alexandria database"}, "ground_state": {"method": "r²SCAN+rVV10", "program": "dft", "energy_above_hull_meV_per_atom": 0, "magnetic_order": "none"}, "notes_on_the_results": {"notes": ["By Löwdin's projections, S3's p orbital along the axis of Vzz holds 1.75 electrons, and the two across it 1.75 each on average; S4's p orbital along the axis of Vzz holds 1.75 electrons, and the two across it 1.75 each on average; S6's p orbital along the axis of Vzz holds 1.75 electrons, and the two across it 1.75 each on average. These counts move charge from anions to cations, so they compare only between sites with like neighbours, and to about 0.03 electron. In our tests an imbalance of under 0.2 electron followed the gradient poorly."]}, "run_times": {"this_property": ["r²SCAN+rVV10 single point with electric field gradients (12 atoms, 169 k-points): 43 s on 4 vCPUs (AMD EPYC).", "r²SCAN+rVV10 single point (12 atoms, 169 k-points): 48 s on 4 vCPUs (AMD EPYC).", "Together these used 6.1 vCPU-minutes."]}}